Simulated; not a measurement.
{"material": "amorphous Al₃₃Si₃₁Hf₂₄Mg₁₂ oxide", "family": "amorphous high-κ oxides", "design": {"base": "Al", "second": "Si", "second_percent": 31, "third": "Mg", "third_percent": 12, "fourth": "Hf", "fourth_percent": 24, "nitrogen": 0}, "nominal_atomic_percent": {"Al": 12.15, "Hf": 8.84, "Mg": 4.42, "O": 63.17, "Si": 11.42}, "method": "One cell of this glass, which learned potentials quenched from the melt and DFT then relaxed. One cell's values scatter about the glass's. Springs kept the hot anions from pairing. So fast a quench leaves more disorder than a real glass has, and the composition may really crystallise or unmix. VASP then calculated the cells in r²SCAN+rVV10 at one k-point, without spin. A cell counts as relaxed if no force is over 0.15 eV/Å. A learned potential proposes how the ions follow a strain or a field, and directions in which it slides are pinned. That can leave one cell's modulus a fifth too high. The moduli are Voigt's averages, an upper bound. Neighbours are counted within 1.32 times the cation's usual distance to its three nearest anions, and their means are over the cations. The mean bond length averages each kind of bond's median. The formation energy is from the elements' crystals and molecules, whose runs had their own cutoff and k-meshes, with no correction. The electrons' responses are plain r²SCAN's. The spectrum is of independent electrons on a finer mesh, with the empty bands raised by HSE06's shift. Tauc's line is fitted where α is 30,000 to 200,000 per cm, and no gap is given where it ends well below the cells' lowest transitions. The index is at 633 nm, from ε∞ in a finite field, with that spectrum's dispersion.", "check_against_measurements": {"summary": "Against measurements on dense films and bulk glasses of oxides and oxynitrides, this method's mean error, and its root-mean-square error in a change, were: density 1% low and 5% (45 cases); Young's modulus 18% low and 21% (29 cases); index 1% high and 3% (34 cases); dielectric constant κ 3% low and 37% (76 cases); Tauc gap 13% low and 23% (31 cases, and 1 with no value). Over amorphous materials of all sorts, they were 1% high and 2% for 50 bond lengths, and 1% high and 13% for 53 coordination numbers. No formation energy or thermal conductivity was compared.", "properties": {"density": {"bar": "met", "least_change_taken_as_resolved": "12%"}, "Young's modulus": {"bar": "missed, with an error in a change of 21% (23% among films), against a bar of 11% and 64% for predicting no change", "least_change_taken_as_resolved": "26%"}, "refractive index": {"bar": "missed, with an error in a change of 4.1% among films, against a bar of 3.5% and 19% for predicting no change", "least_change_taken_as_resolved": "7%"}, "dielectric constant κ": {"bar": "missed, with an error in a change of 37% (45% among films), against a bar of 15% and 90% for predicting no change", "least_change_taken_as_resolved": "57%"}, "Tauc gap": {"bar": "missed, with an error in a change of 23%, against a bar of 9% and 39% for predicting no change", "least_change_taken_as_resolved": "26%"}, "mean bond length": {"bar": "missed, with an error in a change of 2.7% among films, against a bar of 2% and 22% for predicting no change", "least_change_taken_as_resolved": "4%"}, "mean coordination number": {"bar": "missed, with an error in a change of 13% (15% among films), against a bar of 10% and 69% for predicting no change", "least_change_taken_as_resolved": "17%"}}}, "atoms_in_the_cell": {"Al": 12, "Hf": 9, "Mg": 4, "O": 62, "Si": 11}, "density_g_per_cm3": 4.597, "youngs_modulus_gpa": 116.352, "mean_coordination": 4.778, "mean_bond_length_angstrom": 1.878, "formation_energy_ev_per_atom": -3.228, "bulk_modulus_gpa": 88.446, "shear_modulus_gpa": 45.424, "failures": [], "structure_from_the_learned_potential": {"cubic_cell_side_angstrom": 10.646, "positions_angstrom": {"Al": [[5.901, 8.387, 5.986], [6.378, 3.704, 10.105], [8.339, 9.534, 9.595], [2.397, 3.988, 3.47], [4.517, 9.375, 3.145], [2.828, 5.436, 5.572], [5.838, 5.729, 5.877], [0.186, 4.314, 1.106], [1.585, 9.084, 4.235], [0.243, 1.591, 2.665], [2.11, 1.539, 7.442], [4.042, 1.15, 9.781]], "Hf": [[3.264, 1.592, 1.823], [8.984, 4.933, 7.346], [2.123, 6.778, 2.378], [8.645, 1.714, 0.501], [6.955, 7.22, 2.664], [6.261, 6.853, 9.071], [5.919, 3.845, 2.981], [3.11, 7.227, 7.998], [3.784, 4.662, 10.636]], "Mg": [[6.516, 2.944, 5.896], [9.179, 1.339, 7.945], [5.112, 9.225, 10.486], [0.248, 3.393, 5.759]], "O": [[2.849, 8.741, 3.06], [3.49, 6.125, 1.181], [7.236, 10.301, 3.175], [5.122, 0.034, 8.855], [7.718, 0.722, 9.359], [4.393, 7.564, 9.504], [5.585, 4.148, 0.95], [1.802, 2.348, 3.02], [0.468, 9.792, 10.212], [3.515, 2.592, 0.115], [6.826, 8.712, 9.472], [10.271, 1.458, 9.736], [7.388, 9.209, 6.203], [6.56, 2.164, 4.092], [2.762, 5.367, 8.9], [1.655, 6.564, 6.378], [3.971, 0.075, 0.538], [10.095, 5.395, 5.639], [0.933, 0.021, 3.941], [9.539, 10.28, 5.468], [5.551, 2.318, 9.309], [0.065, 5.162, 8.437], [3.495, 0.786, 6.653], [0.661, 1.162, 6.549], [5.416, 4.993, 9.337], [3.926, 3.386, 2.687], [4.128, 5.951, 6.585], [8.257, 10.077, 0.655], [1.461, 7.853, 8.897], [6.094, 7.165, 4.635], [9.53, 7.895, 10.042], [4.335, 8.755, 7.107], [10.235, 2.069, 4.384], [1.379, 0.992, 1.086], [5.374, 4.341, 4.842], [1.411, 4.084, 10.478], [4.78, 9.59, 4.934], [4.797, 0.545, 2.915], [7.194, 5.31, 2.925], [8.659, 8.304, 2.658], [2.212, 9.3, 5.822], [1.784, 3.195, 7.878], [0.673, 7.554, 4.198], [9.2, 9.843, 8.023], [8.184, 5.923, 9.037], [6.867, 1.486, 7.095], [6.868, 1.83, 1.662], [7.136, 4.671, 6.612], [6.309, 7.029, 7.135], [2.05, 3.906, 5.223], [5.466, 8.457, 2.0], [9.403, 3.081, 7.088], [9.712, 5.529, 0.663], [1.031, 7.591, 0.917], [1.192, 4.912, 2.427], [7.33, 6.78, 0.569], [9.566, 0.439, 2.326], [9.78, 7.813, 6.398], [2.247, 0.86, 9.128], [10.032, 2.81, 1.574], [8.033, 3.283, 10.173], [3.06, 5.776, 3.884]], "Si": [[1.395, 4.417, 8.87], [0.555, 8.196, 10.171], [0.966, 0.659, 10.202], [8.927, 9.224, 6.537], [0.212, 6.846, 5.631], [0.027, 0.704, 5.127], [8.531, 9.852, 2.249], [6.4, 1.006, 2.99], [3.663, 9.905, 6.155], [6.333, 1.075, 8.528], [8.754, 6.454, 10.496]]}}, "structure_relaxed_by_dft": {"cubic_cell_side_angstrom": 10.633, "positions_angstrom": {"Al": [[5.895, 8.38, 5.979], [6.368, 3.705, 10.075], [8.332, 9.519, 9.587], [2.403, 3.993, 3.465], [4.513, 9.355, 3.134], [2.831, 5.415, 5.578], [5.828, 5.722, 5.865], [0.183, 4.315, 1.119], [1.582, 9.065, 4.236], [0.247, 1.594, 2.651], [2.105, 1.549, 7.433], [4.034, 1.147, 9.772]], "Hf": [[3.257, 1.593, 1.825], [8.968, 4.93, 7.334], [2.13, 6.776, 2.377], [8.632, 1.71, 0.502], [6.954, 7.211, 2.66], [6.243, 6.847, 9.056], [5.93, 3.821, 2.962], [3.095, 7.227, 7.979], [3.781, 4.657, 10.629]], "Mg": [[6.495, 2.941, 5.893], [9.157, 1.349, 7.944], [5.094, 9.204, 10.481], [0.23, 3.395, 5.727]], "O": [[2.85, 8.72, 3.061], [3.507, 6.124, 1.196], [7.242, 10.279, 3.178], [5.11, 0.026, 8.843], [7.709, 0.716, 9.357], [4.376, 7.555, 9.485], [5.59, 4.15, 0.941], [1.794, 2.364, 3.01], [0.444, 9.785, 10.208], [3.509, 2.589, 0.116], [6.817, 8.702, 9.459], [10.254, 1.466, 9.722], [7.382, 9.21, 6.185], [6.551, 2.145, 4.113], [2.757, 5.376, 8.895], [1.649, 6.544, 6.371], [3.962, 0.072, 0.542], [10.072, 5.381, 5.616], [0.965, 0.031, 3.931], [9.562, 10.232, 5.445], [5.543, 2.307, 9.301], [0.064, 5.172, 8.422], [3.486, 0.798, 6.631], [0.659, 1.167, 6.54], [5.397, 4.983, 9.311], [3.926, 3.387, 2.67], [4.127, 5.944, 6.588], [8.246, 10.068, 0.657], [1.439, 7.858, 8.862], [6.081, 7.164, 4.619], [9.505, 7.883, 10.032], [4.346, 8.749, 7.092], [10.21, 2.059, 4.371], [1.377, 0.993, 1.086], [5.362, 4.335, 4.823], [1.408, 4.092, 10.479], [4.774, 9.58, 4.918], [4.796, 0.535, 2.913], [7.188, 5.3, 2.924], [8.668, 8.28, 2.657], [2.211, 9.275, 5.827], [1.791, 3.194, 7.892], [0.657, 7.545, 4.199], [9.19, 9.836, 8.014], [8.165, 5.914, 9.022], [6.875, 1.488, 7.094], [6.862, 1.843, 1.686], [7.12, 4.662, 6.606], [6.312, 7.024, 7.117], [2.043, 3.892, 5.22], [5.468, 8.449, 1.987], [9.396, 3.08, 7.079], [9.693, 5.52, 0.665], [1.042, 7.572, 0.901], [1.187, 4.92, 2.436], [7.307, 6.773, 0.57], [9.574, 0.429, 2.32], [9.754, 7.783, 6.41], [2.241, 0.854, 9.114], [10.01, 2.812, 1.574], [8.022, 3.272, 10.14], [3.055, 5.77, 3.89]], "Si": [[1.393, 4.425, 8.867], [0.543, 8.187, 10.15], [0.961, 0.661, 10.187], [8.92, 9.208, 6.531], [0.204, 6.83, 5.627], [0.04, 0.699, 5.115], [8.539, 9.831, 2.248], [6.396, 0.993, 3.006], [3.663, 9.898, 6.145], [6.327, 1.064, 8.521], [8.732, 6.441, 10.485]]}}, "run_times": ["melt and quench on the learned potential PET-MAD-S 1.6 (with VASP's single points, to correct its pressure), 6 runs (97 to 103 atoms): 6,711 to 7,433 s each on 4 vCPUs (AMD EPYC).", "r²SCAN+rVV10 relaxation in VASP, 6 runs (97 to 103 atoms): 291 to 388 s each on 16 vCPUs (AMD EPYC, Intel Xeon).", "r²SCAN response to a field in VASP, 4 runs (97 to 103 atoms): 648 to 1,902 s each on 16 vCPUs (AMD EPYC, Intel Xeon).", "r²SCAN+rVV10 force constants in VASP, 4 runs (97 to 103 atoms): 451 to 1,035 s each on 16 vCPUs (AMD EPYC).", "r²SCAN+rVV10 elastic constants in VASP, 6 runs (97 to 103 atoms): 609 to 1,077 s each on 16 vCPUs (AMD EPYC, Intel Xeon).", "HSE06 levels in VASP, 4 runs (97 to 103 atoms): 124 to 182 s each on 16 vCPUs (AMD EPYC, Intel Xeon).", "r²SCAN optical spectrum in VASP, 4 runs (97 to 103 atoms): 557 to 705 s each on 16 vCPUs (AMD EPYC)."]}